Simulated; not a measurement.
{"step": "SiH2I2* → SiHI2* + H*", "covered_by": "PF3*, 2 in the cell, or 1.7 a nm²", "face": "NiSi₂(111)", "about": "Part of a network of reactions for the thermal atomic layer deposition of NiSi2 on itself. The slab was cut from the crystal at rev-vdW-DF2's lattice (a = 5.437 Å), and is 10.9 Å thick, with its lowest 50% of atoms held and Si outermost. In rev-vdW-DF2 it had the lowest surface energy of 18 endings of 9 low-index faces that aren't polar, each in its smallest cell, at chemical potentials midway between those of the film's equilibria with its two neighbouring solids. In rev-vdW-DF2's tests of this slab with Cl, CO and an adatom, a finer k-mesh than the energies' moved an energy of adsorption by up to 0.02 eV (2.5%), a wider cell (where the site was the same) by 0.009 eV (1.1%), and more held layers by 0.01 eV (1.2%), where the percentages are of those energies' mean size.", "method": "Plane-wave PAW DFT in our DFT code. rev-vdW-DF2 made the structures and vibrations, from starts that learned potentials proposed, and r²SCAN+rVV10, optB88-vdW and RPBE are single points on those structures. optB88-vdW is close kin to rev-vdW-DF2, so their agreement shows little. RPBE has no dispersion, so it binds large fragments too weakly, to the slab and to each other. A star marks what is adsorbed. Energies are electronic, with no zero-point energy unless they say so. PET-MAD ran with D3 dispersion. The slab is Ni36Si72, with its lowest 54 atoms held, in a cell of 1.15 nm² by 30 Å, with a dipole correction. Its k-mesh is 2×2 shifted for structures and 3×3 shifted for energies, which are extrapolated from a Gaussian smearing of 0.2 eV. Each energy had a search for lower electronic states. rev-vdW-DF2's also tested for a magnet, and the other methods have spin only where it found one. In a bond or a structure the slab's atoms are marked (s) and the layer's (l), and z is from the slab's highest atom under the layer alone. Atoms count as bonded within 1.22 times the sum of their covalent radii plus 0.1 Å, and hollows of different stacking aren't told apart. Wavenumbers are with the slab held still, so by the reduced mass the stretch of a bond to one of its atoms is too low, by up to about half where that atom is much the lighter. The layer is held still too, so the stretch of a heavy atom's bond to one of its light atoms can be several times too low. The layer's copies are spectators, and whatever the equation names is added to them. Every structure has that same count, which stay whole on the slab but are arranged anew, and its energy is taken against the layer alone, as its own search arranged it, which needn't be the lowest way. What is added can squeeze the spectators into the rest of a small cell, which can cost more than on a wide face at this coverage. Only a metal atom that is added, bare or in a complex, may bond to spectators, and not if one of its ligands is their like. Any other bond to one counts as another species, and so as another step. Whether such a layer would form, or last at a process's temperature, isn't tested here. Each reactant and product is at its lowest found, in a cell of its own with the whole layer. But SiH2I2* was sought by landing the free molecule, so a lower form may lie behind a barrier. A path may pass through such a form, and the values still count from the given one.", "the_layer_alone_in_rev-vdW-DF2": {"copies_by_their_bonds": {"P to 1 Si": 2}}, "search": "The learned potential PET-MAD began 18 scans and 40 guesses with the bonds half made, tried tops in 80 further arrangements of the spectators, and refined the lowest. DFT tried 2 of its lowest paths, and a lower one may exist. Moves between sites, of the spectators too, are taken to be faster than the step.", "known_errors": ["Against 15 barriers of small molecules on Ru, Rh, Ir and NiAl, derived from measurements (three are those of functionals that match molecular beams, one of them RPBE), the mean absolute error was 0.41 eV (46% of the mean size) in rev-vdW-DF2, 0.50 (55%) in r²SCAN+rVV10, 0.35 (39%) in optB88-vdW and 0.16 (18%) in RPBE. On average rev-vdW-DF2 put the 7 from the gas 0.56 eV (77%) too low, the 5 splittings on the surface 0.29 eV (31%) too low and the 3 recombinations 0.28 eV (22%) too high. In rev-vdW-DF2, 29 differences between them of over 0.2 eV (0.87 on average) were 58% off, and 86% had the right sign. So rev-vdW-DF2 missed our pass mark (0.2 eV and 25%, with differences under 50% off and 85% right in sign). RPBE met it. Trends between faces are barely tested. No measured case had a halogen, a precursor or a large ligand, or was on Mo or a silicide.", "That check is of clean faces. Among spectators only two values were checked, water's binding among O on Ru and CO's barrier to burning among O on Rh (with 0.44 of a layer, against the measured 0.5), and the mean absolute error was 0.18 eV (20% of the mean size) in rev-vdW-DF2, 0.33 (37%) in r²SCAN+rVV10, 0.18 (21%) in optB88-vdW and 0.27 (30%) in RPBE. These are too few for a pass.", "A lower arrangement may exist. A fragment that is no step's reactant has seldom had such a start.", "Of 161 random states and tops on covered faces, a search twice as long from another seed found one lower by over 0.1 eV for 29 (18%), by 1.12 eV at most, and only a higher one for 25. It found one for 1 of the 2 that had none.", "In 14 random cases with no spin in the narrower cells, VASP's r²SCAN+rVV10 gave the saddles' heights over their two ends within 0.008 eV of this program's on average (1.0% of their mean size), and 0.04 eV at worst."], "outcome": "The top is a saddle that was converged on DFT's forces, with a negative curvature along its mode. DFT relaxations from its two sides gave the structures before and after it. Those could stop at 0.05 eV/Å, so either may be a shelf and no true minimum.", "top_above_the_reactants_eV": {"covered": {"rev-vdW-DF2": 0.59, "r²SCAN+rVV10": 0.57, "optB88-vdW": 0.67, "RPBE": 0.7, "range": "0.13 eV, 21% of their mean size (0.10 eV without RPBE)"}, "clean": {"r²SCAN+rVV10": 0.77, "optB88-vdW": 0.71, "RPBE": 0.76}}, "top_above_the_free_molecule_eV": {"covered": {"rev-vdW-DF2": 0.0, "r²SCAN+rVV10": -0.01, "optB88-vdW": -0.08, "RPBE": 0.96, "range": "1.04 eV, 396% of their mean size (0.08 eV without RPBE)", "signs": "differ, but only by RPBE's"}, "clean": {"r²SCAN+rVV10": 0.23, "optB88-vdW": 0.06, "RPBE": 1.01}}, "top_above_the_products_eV": {"covered": {"rev-vdW-DF2": 1.62, "r²SCAN+rVV10": 1.79, "optB88-vdW": 1.68, "RPBE": 1.6, "range": "0.19 eV, 11% of their mean size (0.17 eV without RPBE)"}, "clean": {"r²SCAN+rVV10": 1.84, "optB88-vdW": 1.58, "RPBE": 1.54}}, "reaction_energy_eV": {"covered": {"rev-vdW-DF2": -1.03, "r²SCAN+rVV10": -1.22, "optB88-vdW": -1.01, "RPBE": -0.91, "range": "0.31 eV, 30% of their mean size (0.21 eV without RPBE)", "signs": "agree"}, "clean": {"rev-vdW-DF2": -0.88, "r²SCAN+rVV10": -1.07, "optB88-vdW": -0.87, "RPBE": -0.78}}, "rise_of_the_top_from_the_clean_face_eV": {"r²SCAN+rVV10": -0.24, "optB88-vdW": -0.15, "RPBE": -0.05, "signs": "agree"}, "rates": {"about": "By transition-state theory, at kT/h over the highest in free energy of the top and the two sides, with no tunnelling, diffusion or count of equivalent paths. Where two fragments meet, a constant is per site, and is to be multiplied by both coverages. The adsorbate's atoms vibrate harmonically on a rigid slab, with imaginary modes and those under 50 cm⁻¹ raised to that, which understates the entropy of what is loosely bound. They leave out the layer's own vibrations and the entropy of its arrangements.", "°C": [200, 300, 400], "forward": {"rev-vdW-DF2_zero_point_change_to_the_top_eV": -0.09, "rev-vdW-DF2_prefactor_over_the_top_at_300_°C_per_s": "2.6e+12", "log10_rate_constant_per_s": {"rev-vdW-DF2": [7.1, 8.0, 8.7], "r²SCAN+rVV10": [7.3, 8.2, 8.9], "optB88-vdW": [6.3, 7.4, 8.2], "RPBE": [6.0, 7.1, 7.9], "range": [1.3, 1.1, 1.0], "range_without_RPBE": [1.0, 0.8, 0.7]}}, "backward": {"rev-vdW-DF2_zero_point_change_to_the_top_eV": -0.07, "rev-vdW-DF2_prefactor_over_the_top_at_300_°C_per_s": "6.9e+12", "log10_rate_constant_per_s": {"rev-vdW-DF2": [-3.8, -0.8, 1.2], "r²SCAN+rVV10": [-5.5, -2.3, 0.0], "optB88-vdW": [-4.4, -1.3, 0.8], "RPBE": [-3.5, -0.6, 1.4], "range": [2.0, 1.7, 1.4], "range_without_RPBE": [1.7, 1.5, 1.2]}}, "from_the_gas": {"about": "Of an ideal gas that is trapped at every collision, and then either leaves or takes this step, on 15 sites a nm². It assumes a free way to where the path begins, which may be a ready hole in the layer, so the real chance may be orders of magnitude lower.", "collisions_per_site_and_s_at_10_Pa": [4800.0, 4400.0, 4000.0], "log10_chance_per_collision_if_the_way_in_is_free": {"rev-vdW-DF2": [-4.0, -3.9, -3.9], "r²SCAN+rVV10": [-3.9, -3.9, -3.8], "optB88-vdW": [-3.1, -3.2, -3.3], "RPBE": [-14.3, -12.4, -11.1], "range": [11.2, 9.2, 7.8], "range_without_RPBE": [0.9, 0.7, 0.6]}}}, "in_rev-vdW-DF2": {"apart": {"SiH2I2*": "it lies clear of the slab", "H*": "H to 1 Si", "SiHI2*": "Si to 1 Si"}, "along_the_path": {"before": {"eV_against_the_top_on_the_structures_mesh": -0.55, "parting_Si2–H4_Å": 1.49, "bonded": "no bond to the slab"}, "top": {"eV_against_the_top_on_the_structures_mesh": 0.0, "parting_Si2–H4_Å": 1.67, "bonded": "Si to 1 Si; H to 1 Si"}, "after": {"eV_against_the_top_on_the_structures_mesh": -0.91, "parting_Si2–H4_Å": 2.64, "bonded": "Si to 1 Si; H to 1 Ni and 1 Si"}}, "at_the_top": {"bonds_to_the_slab_Å": {"Si2–Si(s)": [2.62], "H4–Si(s)": [1.74]}, "own_bonds_Å": {"I1–Si2": 2.47, "Si2–H3": 1.49, "Si2–H4": 1.67, "Si2–I5": 2.47}, "bader_charge_e": -0.21, "bader_charges_e": {"I1": -0.46, "Si2": 1.9, "H3": -0.59, "H4": -0.61, "I5": -0.46}, "work_function_eV": {"the_layer_alone": 4.33, "with_it": 4.41}, "wavenumbers_cm-1": "378i 12 13 22 34 51 104 216 362 404 613 656 757 1097 2111", "to_the_nearest_spectators_Å": ["I5–F(l) 3.86", "I5–F(l) 4.24"], "structure_Å": "I1 0.00 0.00 3.51; Si2 -0.26 -2.23 2.48; H3 1.03 -2.96 2.63; H4 -1.19 -1.70 1.19; I5 -2.03 -3.61 3.52; Si(s) -0.21 -2.27 -0.14; F(l) -4.74 -6.29 2.95; F(l) -0.39 -7.47 2.94"}}, "notes": ["The two faces' tops are bound in unlike ways, so their difference includes a change of path.", "In RPBE the reactant lies above the free molecule at this structure, so barriers and rates from that state mean little there."], "doubts": ["The barrier to getting through the layer from the gas has no estimate here, and may be what limits this step.", "Some of these results are doubtful; see the notes after them."], "notes_on_the_results": {"doubts": ["In rev-vdW-DF2 1 of 4 starts of SiH2I2* didn't stay as they were. The lowest of those bonded to a spectator, or changed or pushed off one, 0.19 eV below the given state, which may be short-lived.", "In rev-vdW-DF2 2 of 5 starts of H* didn't stay as they were. The lowest of those bonded to a spectator, or changed or pushed off one, 0.22 eV below the given state, which may be short-lived.", "In rev-vdW-DF2 2 of 4 starts of SiHI2* didn't stay as they were. The lowest of those bonded to a spectator, or changed or pushed off one, 0.31 eV below the given state, which may be short-lived."]}, "run_times": ["a search for a fragment's layers with the learned potential PET-MAD (144 atoms): 3,262 s on 16 vCPUs (AMD EPYC).", "anneals by molecular dynamics, and relaxations with a learned potential, and not DFT (116 atoms): 118 s on one shared H100.", "relaxations with a learned potential, and not DFT (116 atoms): 2 s on one shared H100.", "rev-vdW-DF2 relaxation of a slab in our DFT code, 4 runs (116 atoms): 98 to 170 s each on 16 vCPUs (AMD EPYC).", "rev-vdW-DF2 single point on a slab in our DFT code, with a search for lower electronic states, 4 runs (116 to 121 atoms): 29 to 609 s each on 16 vCPUs (AMD EPYC, Intel Xeon).", "a search for a fragment's poses with the learned potential PET-MAD (113 atoms): 579 s on 16 vCPUs (AMD EPYC).", "a search for a step's saddles with the learned potential PET-MAD, 2 runs (113 to 121 atoms): 2,642 to 3,301 s each on 16 vCPUs (AMD EPYC, Intel Xeon).", "a search for a fragment's poses among spectators with the learned potential PET-MAD (121 atoms): 396 s on 16 vCPUs (AMD EPYC).", "rev-vdW-DF2 search for a saddle and its ends in our DFT code, with the learned potential PET-MAD choosing the steps (121 atoms): 1,981 s on 16 vCPUs (Intel Xeon).", "r²SCAN+rVV10 single point on a slab in our DFT code, with a search for lower electronic states, 2 runs (116 to 121 atoms): 179 to 508 s each on 16 vCPUs (AMD EPYC, Intel Xeon).", "optB88-vdW single point on a slab in our DFT code, with a search for lower electronic states, 2 runs (116 to 121 atoms): 109 to 120 s each on 16 vCPUs (Intel Xeon).", "RPBE single point on a slab in our DFT code, with a search for lower electronic states, 2 runs (116 to 121 atoms): 89 to 116 s each on 16 vCPUs (Intel Xeon).", "rev-vdW-DF2 force constants of an adsorbate by finite differences in our DFT code (121 atoms): 1,266 s on 16 vCPUs (Intel Xeon)."]}